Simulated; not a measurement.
{"formula": "NaSbP2S6", "space_group": "P2_1", "property": "electronic permittivity and Born charges", "method": {"name": "HSE06 perturbation theory, with the ions held, on the structure from r²SCAN", "program": "dft", "known_error": "In our tests of HSE06 on 19 crystals without moments, the electronic permittivity was typically 2% from the measured one, and at worst 35% too low."}, "notes": ["The indices and the reflectance, at normal incidence, hold well below the gap and above the vibrations, and the polarisability is by Clausius and Mossotti's relation. A single permittivity is a mean over directions, and the single index and the reflectance follow from the mean electronic permittivity. The principal indices are listed lowest first, and the birefringence is their spread.", "Tensors have x along a and y in the plane of a and b, and a Born tensor is that of the atom at its site's listed position, with a row for each direction of the field. An element's sites are numbered in the structure's order.", "The structure's stability wasn't tested in HSE06.", "The values leave out spin–orbit coupling.", "The remaining notes are on the crystal's structure and ground state.", "The gap in r²SCAN is typically 20 to 30% too narrow, by our tests.", "With spin–orbit coupling a gap in r²SCAN is usually too narrow, so it needn't be nearer the real one than the gap without."], "caution": "The crystal's structure or ground state is in some doubt; see the notes after the results.", "structure": {"cell": {"a": 6.549, "b": 7.71, "c": 9.41, "beta": 92.62}, "sites": [["Na", "2a", 0.1883, 0, 0.0081], ["Sb", "2a", 0.3212, 0.7017, 0.4801], ["P", "2a", 0.1911, 0.2905, 0.3151], ["P", "2a", 0.3149, 0.5007, 0.1788], ["S", "2a", 0.0685, 0.7016, 0.7748], ["S", "2a", 0.1027, 0.6887, 0.1935], ["S", "2a", 0.159, 0.4057, 0.5131], ["S", "2a", 0.3765, 0.3974, -0.0047], ["S", "2a", 0.4083, 0.0976, 0.3245], ["S", "2a", 0.4341, 0.0771, 0.6943]], "relaxed_in": "r²SCAN", "starting_structure": "a calculated one from the Materials Project"}, "values": {"electronic_permittivity": 5.22, "refractive_index": 2.28, "principal_refractive_indices": [2.223, 2.284, 2.345], "birefringence": 0.123, "reflectance_below_the_gap": 0.153, "electronic_polarisability_Å3_per_formula_unit": 33.1, "electronic_permittivity_tensor": [[5.16, 0, 0.27], [0, 5.22, 0], [0.27, 0, 5.28]], "born_charges_e": [{"site": "Na", "mean": 1.46, "tensor": [[1.33, -0.1, 0.26], [0.1, 1.26, 0.04], [-0.02, 0.26, 1.78]]}, {"site": "Sb", "mean": 3.53, "tensor": [[3.41, 0.04, 0.36], [0.16, 3.52, 0.99], [0.47, 0.43, 3.65]]}, {"site": "P1", "mean": 2.01, "tensor": [[2.94, -0.46, 1.08], [-0.5, 2.41, 1.27], [0.62, -0.55, 0.67]]}, {"site": "P2", "mean": 1.95, "tensor": [[0.92, -0.17, -0.19], [-0.22, 1.76, 0.33], [-0.24, 0.84, 3.18]]}, {"site": "S1", "mean": -1.59, "tensor": [[-2.42, 0.32, -0.11], [0.6, -1.15, -0.03], [-0.03, -0.19, -1.2]]}, {"site": "S2", "mean": -1.59, "tensor": [[-1.2, 0.27, -0.63], [0.5, -1.71, 0], [-0.37, -0.05, -1.86]]}, {"site": "S3", "mean": -1.4, "tensor": [[-0.97, -0.73, -0.26], [-0.47, -2.23, -0.55], [-0.02, -0.13, -0.99]]}, {"site": "S4", "mean": -1.36, "tensor": [[-0.8, 0.04, 0.24], [0.02, -0.91, -0.37], [0.55, -0.62, -2.35]]}, {"site": "S5", "mean": -1.67, "tensor": [[-1.93, 0.38, -0.95], [0.85, -1.82, 0.25], [-1.02, 0.14, -1.25]]}, {"site": "S6", "mean": -1.34, "tensor": [[-1.27, -0.24, 0.19], [-0.07, -1.12, 0.38], [0.07, 0.4, -1.64]]}]}, "ground_state": {"method": "r²SCAN", "program": "dft", "energy_above_hull_meV_per_atom": 5, "magnetic_order": "none"}, "notes_on_the_results": {"notes": ["The remaining notes are on the crystal's structure and ground state.", "The crystal lies 5 meV per atom above another structure of this formula, one from the Materials Project in space group P2_1/c."]}, "run_times": {"this_property": ["HSE06 single point (20 atoms, 12 k-points): 40 s on 16 vCPUs (Intel Xeon).", "HSE06 DFPT permittivity and Born charges with their ground state (20 atoms, 12 k-points, further k-points of its own for the field's response): 1.8 min on 32 vCPUs (Intel Xeon).", "Together these used 67 vCPU-minutes."]}}